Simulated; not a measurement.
{"formula": "PdSnF6", "space_group": "P-31c", "property": "lattice thermal conductivity", "of": {"temperature_K": 300}, "method": {"name": "the phonons' Boltzmann equation with three-phonon, four-phonon and isotope scattering but none by spins, and wave-like tunnelling between branches, on forces from r²SCAN", "program": "The DFT code, phono3py 4.13 and FourPhonon 1.3, with our own scripts for the force constants", "known_error": "In our test of r²SCAN near 300 K on 44 crystals that are bonded in three dimensions, it lay typically 13% above single crystals' measured values and 50% above polycrystals', and one in ten was off by a factor of 2. None of those was a metal or a magnet, or held hydrogen."}, "notes": ["The crystal is taken as perfectly ordered, and any mixing of its elements on one kind of site, as in a solid solution, would usually lower the conductivity, and greatly if their masses differ widely.", "The conductivity is a mean over directions, for the perfect lattice as it is at 0 K, whether or not that survives to this temperature.", "The force constants were fitted to the forces in 84 randomly displaced supercells, with Born charges found by perturbation theory with PBEsol+U, on the crystal as relaxed in that, with a U of 3.5 eV on Pd.", "The forces are those of the antiferromagnetic state that was calculated, at 0 K. Heat that the spins carry is left out, and so is their scattering of phonons. That scattering would lower the lattice's part, above all where the spins are disordered. In our test at 300 K, MnF₂, MnO and MnTe, and NiO and Fe₂O₃ with a U, came out at 0.7 to 1.4 times their measured conductivities, but Cr₂O₃ at 3.4 times.", "The strongest bonds set the cubic forces' share, which says little of a loosely held atom.", "The carriers' medians are weighted by the heat that each mode carries, and that of the free path needn't be the product of the other two. These medians follow whichever modes still carry the heat, so more scattering can raise them.", "Branches are counted from the lowest at each wavevector.", "The phonons' mesh has 405 wavevectors, and a listed mode's share of the heat is that of all its equivalent wavevectors together. The modes nearest Γ also stand for the longer waves that the mesh misses, so their shares, and those of the lowest frequencies, depend on the mesh.", "Tunnelling between branches is in the conductivity, and is left out of the shares of the heat and of the medians.", "The heat capacity and the diffusivity too are the vibrations' alone.", "Wavevectors q are in the reciprocal axes of the conventional cell.", "The values leave out spin–orbit coupling.", "The remaining notes are on the crystal's structure and ground state.", "r²SCAN can choose the wrong magnetic order, or give one to a crystal that really has none."], "caution": "The crystal's structure or ground state is in some doubt; see the notes after the results.", "values": {"conductivity_W_per_m_K": 4.2, "conductivity_by_axis_W_per_m_K": {"a": 3.5, "b": 3.5, "c": 5.5}, "isotopically_pure_conductivity_W_per_m_K": 4.2, "conductivity_in_100_nm_grains_W_per_m_K": 3.1, "conductivity_by_axis_within_one_100_nm_grain_W_per_m_K": {"a": 2.5, "b": 2.5, "c": 4.3}, "frequency_below_which_heat_is_carried_in_100_nm_grains_cm-1": {"50%": 55, "90%": 140}, "percent_of_heat_by_the_lowest_three_branches_in_100_nm_grains": 63, "lattice_thermal_diffusivity_mm2_per_s": 1.6, "isochoric_heat_capacity_MJ_per_m3_K": 2.54, "heat_carriers": {"median_free_path_nm": 22, "median_speed_km_per_s": 2.0, "median_lifetime_ps": 11, "percent_of_heat_capacity_that_carries_half_the_heat": 1.4}, "frequency_below_which_heat_is_carried_cm-1": {"50%": 47, "90%": 122}, "percent_of_heat_by_frequency_cm-1": {"0 to 20": 11, "20 to 40": 30, "40 to 60": 24, "60 to 80": 16, "80 to 100": 6, "100 to 120": 3, "120 to 140": 3, "140 to 160": 2, "160 to 180": 1, "over 180": 4}, "percent_of_heat_by_branch": {"1": 27, "2": 21, "3": 23, "4": 6, "5": 5, "6": 3, "7 to 48": 14}, "modes_that_carry_the_most_heat": [{"branch": 3, "at": "q = (1/9, 0, 0)", "equivalent_wavevectors": 6, "frequency_cm-1": 28, "speed_km_per_s": 3.2, "lifetime_ps": 37, "percent_of_heat": 5.1}, {"branch": 2, "at": "q = (1/9, 0, 1/5)", "equivalent_wavevectors": 12, "frequency_cm-1": 24, "speed_km_per_s": 2.7, "lifetime_ps": 27, "percent_of_heat": 4.6}, {"branch": 1, "at": "q = (1/9, 0, 1/5)", "equivalent_wavevectors": 12, "frequency_cm-1": 19, "speed_km_per_s": 1.8, "lifetime_ps": 60, "percent_of_heat": 4.3}, {"branch": 1, "at": "q = (1/9, 0, 0)", "equivalent_wavevectors": 6, "frequency_cm-1": 14, "speed_km_per_s": 1.7, "lifetime_ps": 100, "percent_of_heat": 4.0}, {"branch": 3, "at": "q = (1/9, 0, 1/5)", "equivalent_wavevectors": 12, "frequency_cm-1": 43, "speed_km_per_s": 3.8, "lifetime_ps": 11, "percent_of_heat": 3.6}, {"branch": 3, "at": "q = (0, 0, 1/5)", "equivalent_wavevectors": 2, "frequency_cm-1": 26, "speed_km_per_s": 3.8, "lifetime_ps": 49, "percent_of_heat": 2.8}, {"branch": 2, "at": "q = (1/9, 0, 0)", "equivalent_wavevectors": 6, "frequency_cm-1": 23, "speed_km_per_s": 2.7, "lifetime_ps": 22, "percent_of_heat": 2.3}, {"branch": 1, "at": "q = (1/9, 0, 2/5)", "equivalent_wavevectors": 12, "frequency_cm-1": 32, "speed_km_per_s": 2.5, "lifetime_ps": 19, "percent_of_heat": 2.2}], "heat_capacity_weighted_anharmonic_linewidth_percent_of_frequency": 2.9, "cubic_forces_at_classical_thermal_displacements_percent_of_harmonic": 20, "four_phonon_percent_of_heat_carrying_phonons_scattering": 14, "tunnelling_percent_of_conductivity": 9}, "structure": {"cell": {"a": 5.083, "c": 9.83}, "sites": [["Pd", "2c", "1/3", "2/3", 0.25], ["Sn", "2b", 0, 0, 0], ["F", "12i", -0.0005, 0.3159, 0.1173]], "relaxed_in": "r²SCAN", "starting_structure": "a calculated one from the Alexandria database"}, "ground_state": {"method": "r²SCAN", "program": "dft", "energy_above_hull_meV_per_atom": 6, "magnetic_order": "antiferromagnetic"}, "notes_on_the_results": {"notes": ["The conductivity would be 16% higher without four-phonon scattering, and unchanged in the relaxation-time approximation.", "Our own correction for the longest sound waves, which phono3py's mesh samples poorly, gives 11% of the conductivity.", "The grains' walls are taken to scatter every phonon. The conductivity in grains includes 0.36 W/(m K) of tunnelling, which was calculated again with the walls' scattering added to the modes' widths. The values by axis within one grain include tunnelling.", "Tunnelling isn't calculated again for the mean values without four-phonon scattering and with one isotope of each element, but is held at 0.36 W/(m K).", "By the fitted force constants, the lowest optical mode at Γ is 80 cm⁻¹, moving the atoms mostly perpendicular to c, with 54% of its kinetic energy on F and 46% on Sn; and the lowest mode of the waves that double the cell, at A, is 46 cm⁻¹, moving the atoms mostly perpendicular to c, with 39% of its kinetic energy on F, 33% on Sn and 28% on Pd. A mode can be low because its atoms are heavy, so these shares needn't show which atom is held most loosely.", "A separate calculation of its harmonic spectrum, by frozen waves, found no imaginary mode at its own wavevectors.", "The remaining notes are on the crystal's structure and ground state.", "The crystal lies 6 meV per atom above another structure of this formula, one built by analogy with a form of NiSnF₆, in space group R-3.", "Without a U, the gap in r²SCAN of a compound with moments on an open d shell can be several times too narrow."]}, "run_times": {"this_property": ["Drawing of randomly displaced supercells: 3 s on 4 vCPUs (AMD EPYC).", "r²SCAN single point, 88 runs (spin-polarised): from 9 s (48 atoms, 6 k-points) to 47 s (80 atoms, 2×2×2 k-mesh) on 16 vCPUs, summing to 29 min.", "PBEsol+U single point, 2 runs (16 atoms, spin-polarised): 8 s (48 k-points) and 22 s (256 k-points) on 4 vCPUs (AMD EPYC).", "PBEsol+U relaxation (16 atoms, 48 k-points, spin-polarised, 6 steps): 16 s on 4 vCPUs (AMD EPYC).", "PBEsol+U single point with band energies, 3 runs (16 atoms, 256 k-points, spin-polarised): from 16 s (bands at 22 k-points) to 28 s (bands at 52 k-points) on 16 vCPUs (AMD EPYC), summing to 63 s.", "PBEsol+U DFPT permittivity and Born charges with their ground state (16 atoms, 75 k-points, further k-points of its own for the field's response, spin-polarised): 19 s on 16 vCPUs (AMD EPYC).", "phono3py and FourPhonon, phonon Boltzmann transport with three-phonon scattering and randomly sampled four-phonon processes, after a fit of force constants to given forces (16 atoms, 405 three-phonon q-points): 2.6 min on 16 vCPUs (AMD EPYC).", "Together these used 8.7 vCPU-hours."]}}